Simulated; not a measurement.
{"formula": "AgBi2O3F", "space_group": "P2_1/m", "property": "phonon spectrum", "method": {"name": "harmonic phonons by finite displacements in r²SCAN+rVV10", "program": "The DFT code for the forces and phonopy 4.13 for the interpolation, with our own scripts for the force constants and sums", "known_error": "In our tests of r²SCAN on insulators without moments, the highest optical frequency at Γ, without any longitudinal shift, was typically 1.3% from the measured one (91 crystals) and the entropy at 298 K 1.2% (62), with nine in ten within about 6 and 4%, but one soft polar mode was 30% too low."}, "notes": ["The force constants are from frozen waves at 8 distinct wavevectors, on a superlattice that is at least 7 Å across.", "The LO–TO splitting is from Born charges and ε∞ found by perturbation theory with r²SCAN.", "The optical frequencies at Γ are without the shift of the longitudinal modes.", "The sums over the modes are given whether or not the crystal survives to each temperature, and leave out anharmonicity and thermal expansion.", "An instability between the calculated wavevectors could be missed, as could a weak one to a uniform strain.", "The Debye temperature is that of a Debye spectrum with the same mean frequency, and can lie far from the usual one, which rests on the sound waves.", "The dispersion's lines are in the reciprocal axes of the conventional cell, and run from Γ up to the wave that doubles the primitive cell. A point with * is interpolated, which is least sure for the lowest branches, and can make a real mode imaginary. At ζ = 0 the longitudinal modes have their shift for that direction. On a superlattice under 10 Å across, a low mode with * can be off by half or more, as one was in our test of HfVGe. Here the interpolation may well make the lowest modes too soft.", "Wavevectors q are in the reciprocal axes of the conventional cell.", "The vibrations are calculated without spin–orbit coupling, which can shift them with such heavy atoms.", "The remaining notes are on the crystal's structure and ground state.", "r²SCAN+rVV10 puts Cu's and Ag's filled d levels too high, so such a compound's gap is typically 0.8 to 1.5 eV too narrow, and can close.", "With spin–orbit coupling a gap in r²SCAN+rVV10 is usually too narrow, so it needn't be nearer the real one than the gap without."], "caution": "Some of these results are doubtful; see the notes after them.", "structure": {"cell": {"a": 7.61, "b": 3.542, "c": 8.478, "beta": 100.89}, "sites": [["Ag", "2e", 0.0587, 0.25, 0.3776], ["Bi", "2e", 0.1947, 0.25, 0.9851], ["Bi", "2e", 0.5783, 0.25, 0.3243], ["O", "2e", 0.3146, 0.25, 0.5308], ["O", "2e", 0.8053, 0.25, 0.2111], ["O", "2e", 0.9161, 0.25, 0.8816], ["F", "2e", 0.5188, 0.25, 0.8729]], "relaxed_in": "r²SCAN+rVV10", "starting_structure": "a calculated one from the Open Quantum Materials Database"}, "values": {"has_imaginary_modes": null, "highest_frequency_cm-1": 586, "optical_frequencies_at_gamma_cm-1": [28, 48, 49, 51, 51, 53, 69, 79, 86, 87, 102, 106, 130, 139, 139, 163, 171, 177, 188, 188, 198, 230, 236, 258, 280, 293, 313, 323, 359, 363, 369, 376, 447, 464, 485, 508, 527, 541, 564], "highest_longitudinal_frequency_at_gamma_cm-1": 586, "frequencies_at_zone_boundary_cm-1": {"q = (1/2, 1/2, 1/2)": [11, 11, 54, 54, 61, 61, 79, 79, 84, 84, 89, 89, 107, 107, 121, 121, 130, 130, 156, 156, 164, 164, 187, 187, 234, 234, 249, 249, 307, 307, 348, 348, 382, 382, 416, 416, 454, 454, 485, 485, 524, 524], "q = (0, 0, 1/2)": [20, 35, 38, 39, 40, 47, 49, 52, 53, 65, 69, 78, 88, 93, 108, 133, 140, 144, 161, 173, 178, 188, 194, 226, 227, 243, 259, 283, 299, 322, 345, 360, 362, 367, 427, 435, 487, 489, 508, 525, 546, 570], "q = (1/2, 0, 1/2)": [20, 22, 28, 32, 38, 42, 48, 48, 58, 69, 74, 88, 90, 115, 119, 136, 153, 159, 159, 166, 172, 177, 195, 211, 220, 250, 262, 273, 295, 321, 334, 358, 365, 367, 410, 422, 482, 487, 500, 546, 567, 568], "q = (0, 1/2, 0)": [20, 20, 53, 53, 65, 65, 77, 77, 81, 81, 88, 88, 107, 107, 122, 122, 133, 133, 153, 153, 156, 156, 194, 194, 230, 230, 251, 251, 306, 306, 351, 351, 373, 373, 422, 422, 449, 449, 497, 497, 517, 517], "q = (1/2, 0, 0)": [22, 32, 35, 38, 48, 49, 50, 56, 61, 69, 72, 77, 88, 102, 118, 127, 154, 160, 163, 166, 174, 178, 189, 205, 215, 264, 278, 288, 306, 313, 323, 360, 361, 368, 375, 443, 473, 485, 502, 553, 567, 578], "q = (0, 1/2, 1/2)": [22, 22, 58, 58, 62, 62, 78, 78, 86, 86, 93, 93, 106, 106, 118, 118, 126, 126, 154, 154, 168, 168, 199, 199, 232, 232, 242, 242, 307, 307, 352, 352, 374, 374, 418, 418, 449, 449, 497, 497, 516, 516], "q = (1/2, 1/2, 0)": [29, 29, 49, 49, 62, 62, 75, 75, 86, 86, 87, 87, 106, 106, 122, 122, 135, 135, 157, 157, 160, 160, 198, 198, 233, 233, 237, 237, 306, 306, 350, 350, 380, 380, 417, 417, 452, 452, 486, 486, 524, 524]}, "dispersion_cm-1": {"(ζ, 0, 0)": {"ζ = 0": [0, 0, 0, 28, 48, 49, 51, 51, 53, 69, 79, 86, 87, 106, 108, 130, 139, 157, 163, 171, 177, 187, 188, 207, 236, 258, 280, 293, 293, 314, 323, 359, 363, 369, 379, 447, 474, 485, 508, 541, 562, 586], "ζ = 1/4*": [16, 23, 27, 30, 45, 49, 49, 55, 62, 69, 73, 81, 87, 105, 113, 129, 144, 157, 166, 172, 176, 179, 188, 207, 225, 262, 279, 289, 301, 314, 323, 358, 363, 368, 377, 445, 473, 485, 505, 547, 565, 582], "ζ = 1/2": [22, 32, 35, 38, 48, 49, 50, 56, 61, 69, 72, 77, 88, 102, 118, 127, 154, 160, 163, 166, 174, 178, 189, 205, 215, 264, 278, 288, 306, 313, 323, 360, 361, 368, 375, 443, 473, 485, 502, 553, 567, 578]}, "(0, ζ, 0)": {"ζ = 0": [0, 0, 0, 38, 48, 49, 51, 51, 53, 69, 79, 86, 87, 102, 106, 130, 139, 163, 171, 177, 187, 187, 198, 230, 236, 258, 280, 293, 308, 313, 326, 363, 369, 376, 447, 464, 468, 485, 508, 527, 541, 564], "ζ = 1/4*": [28, 40, 42, 60, 61, 61, 77, 79, 81, 92, 94, 102, 109, 119, 122, 133, 143, 147, 161, 164, 185, 198, 205, 218, 236, 264, 265, 273, 316, 325, 326, 345, 348, 392, 396, 444, 462, 487, 494, 500, 523, 530], "ζ = 1/2": [20, 20, 53, 53, 65, 65, 77, 77, 81, 81, 88, 88, 107, 107, 122, 122, 133, 133, 153, 153, 156, 156, 194, 194, 230, 230, 251, 251, 306, 306, 351, 351, 373, 373, 422, 422, 449, 449, 497, 497, 517, 517]}, "(0, 0, ζ)": {"ζ = 0": [0, 0, 0, 28, 48, 49, 51, 51, 53, 69, 80, 86, 87, 104, 106, 130, 139, 139, 163, 171, 177, 187, 188, 228, 236, 253, 258, 280, 293, 323, 342, 359, 363, 369, 423, 447, 476, 485, 508, 541, 542, 566], "ζ = 1/4*": [13, 23, 28, 29, 46, 49, 49, 52, 53, 69, 71, 84, 87, 99, 108, 135, 136, 141, 163, 172, 178, 187, 192, 226, 233, 247, 258, 282, 296, 323, 344, 359, 363, 368, 424, 441, 482, 486, 507, 531, 546, 569], "ζ = 1/2": [20, 35, 38, 39, 40, 47, 49, 52, 53, 65, 69, 78, 88, 93, 108, 133, 140, 144, 161, 173, 178, 188, 194, 226, 227, 243, 259, 283, 299, 322, 345, 360, 362, 367, 427, 435, 487, 489, 508, 525, 546, 570]}}, "density_of_states": {"bin_width_cm-1": 40, "percent_of_modes": [4, 17, 13, 11, 9, 6, 7, 5, 6, 5, 4, 4, 6, 4, 1]}, "mean_frequency_cm-1": 227, "mean_frequency_by_element_cm-1": {"Ag": 97, "Bi": 105, "O": 360, "F": 200}, "debye_temperature_of_the_mean_frequency_K": 435, "widest_gap_cm-1": 0, "zero_point_energy_meV_per_atom": 42.2, "vibrational_free_energy_meV_per_atom": {"50 K": 41, "100 K": 37, "200 K": 18, "298 K": -10, "600 K": -137, "1000 K": -363}, "vibrational_entropy_J_per_K_mol_atoms": {"50 K": 5.0, "100 K": 12.0, "200 K": 23.4, "298 K": 31.6, "600 K": 47.9, "1000 K": 60.3}, "isochoric_heat_capacity_J_per_K_mol_atoms": {"50 K": 7.4, "100 K": 13.2, "200 K": 19.3, "298 K": 21.9, "600 K": 24.1, "1000 K": 24.6}, "isochoric_specific_heat_at_298_K_J_per_g_K": 0.259, "mean_on_site_force_constant_N_per_m": {"Ag": 102, "Bi": 204, "O": 137, "F": 51}, "rms_displacement_along_one_axis_at_298_K_Å": null, "rms_displacement_along_one_axis_at_0_K_Å": null, "rms_displacement_by_axis_at_298_K_Å": null}, "ground_state": {"method": "r²SCAN+rVV10", "program": "dft", "energy_above_hull_meV_per_atom": 50, "magnetic_order": "none"}, "notes_on_the_results": {"notes": ["No mode is imaginary at the wavevectors that were calculated. Between them the interpolation dips to 18i cm⁻¹ in a few modes, which is probably its own error. Calculated directly at q = (0, 1/8, 0), where it gave 18i, the lowest mode is 17 cm⁻¹.", "The zone's boundary is listed only where a wave doubles the cell. The softest mode there has 58% of its kinetic energy on Ag, 21% on Bi and 14% on F. F moves furthest.", "The spectrum has no gap wider than 6 cm⁻¹.", "The displacements are unsettled and may be far off, and the sums at 50 to 200 K are less sure than the rest, since they rest on the longest waves, which the interpolation makes too soft.", "A mode at Γ or on the zone's boundary is too soft, beside the calculation's noise, to be sure of its frequency or that it's real."]}, "run_times": {"this_property": ["r²SCAN+rVV10 single point, 131 runs: from 9 s (14 atoms, 128 k-points) to 4.7 min (112 atoms, 16 k-points) on 16 vCPUs, summing to 82 min.", "r²SCAN DFPT permittivity and Born charges with their ground state (14 atoms, 72 k-points, further k-points of its own for the field's response): 15 s on 16 vCPUs (AMD EPYC).", "phonopy, phonon spectrum and thermal properties from given force constants (14 atoms): 10 s on 4 vCPUs (Intel Xeon).", "phonopy, phonon density of states from given force constants (14 atoms): 4 s on 4 vCPUs (Intel Xeon).", "phonopy, phonon dispersion from given force constants (14 atoms): 1 s on 4 vCPUs (Intel Xeon).", "Together these used 22 vCPU-hours."]}}